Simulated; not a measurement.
{"formula": "CoTi2Te4", "space_group": "C2/m", "property": "plasma frequency and Fermi velocity", "method": {"name": "r²SCAN", "program": "The DFT code and BoltzTraP2 26.3.1", "known_error": "In our tests on 28 metals, its plasma frequencies missed the measured ones by 13% in the median and were mostly too high, most of all in the magnets Fe and FeSn, at 1.7 and 2.6 times the measured."}, "notes": ["BoltzTraP2 interpolated the bands from 2684 irreducible k-points. The sums over the Fermi surface are at 300 K, without spin–orbit coupling. The plasma frequency is Drude's, unscreened. All electrons are taken to have one mean free path λ, which isn't calculated. Correlations that make electrons heavier are left out.", "These are the figures of the magnetic order that is given, and can change much with that order.", "The remaining notes are on the crystal's structure and ground state.", "r²SCAN can give a metal moments that are too large, or that the real one lacks, and can choose the wrong order.", "r²SCAN puts the magnetic metals Cr, Fe and Co too low in energy beside many of their compounds, so this crystal's energy above the hull may be too high."], "structure": {"cell": {"a": 14.155, "b": 3.908, "c": 6.868, "beta": 118.91}, "sites": [["Co", "2a", 0, 0, 0], ["Ti", "4i", 0.2471, 0, 0.2811], ["Te", "4i", 0.1102, 0, 0.4504], ["Te", "4i", 0.3733, 0, 0.0379]], "relaxed_in": "r²SCAN", "starting_structure": "a calculated one from the Alexandria database"}, "values": {"plasma_frequency_eV": 1.55, "rms_fermi_velocity_1e5_m_per_s": 1.97, "resistivity_times_mean_free_path_1e-16_ohm_m2": 45.7, "lowest_plasma_frequency_eV": 1.22, "highest_plasma_frequency_eV": 1.7, "resistivity_times_mean_free_path_along_best_axis_1e-16_ohm_m2": 37.6, "resistivity_times_mean_free_path_along_worst_axis_1e-16_ohm_m2": 75.4, "spin_polarisation_of_current_percent": 100}, "ground_state": {"method": "r²SCAN", "program": "dft", "energy_above_hull_meV_per_atom": 71, "magnetic_order": "ferromagnetic"}, "notes_on_the_results": {"notes": ["The plasma frequency is 1.70 eV along b, 1.68 at 21° from [10−1] and 1.22 at 21° from [101], with a root mean square of 1.55.", "The resistivity times λ is 37.6 × 10⁻¹⁶ Ω m² along b, 38.7 at 18° from c and 75.4 at 18° from the normal to the bc plane, with a harmonic mean of 45.7.", "The mean plasma frequency is 1.55 eV for the majority spin and 0.03 eV for the minority spin, which add in squares. In these sums the two spins have 0.56 and 0.00 states per eV and atom. With one relaxation time, the current's spin polarisation is 100%, in favour of the majority spin."]}, "run_times": {"this_property": ["r²SCAN single point with band energies, 10 runs (7 atoms, 640 k-points, spin-polarised): from 26 s (bands at 137 k-points) to 56 s (bands at 895 k-points) on 16 vCPUs (AMD EPYC), summing to 6.0 min.", "BoltzTraP2, band interpolation and Boltzmann transport, 4 runs (7 atoms): from 4 s (10 bands, 137 irreducible k-points) to 40 s (11 bands, 2,684 irreducible k-points) on 4 vCPUs (AMD EPYC), summing to 55 s.", "Together these used 99 vCPU-minutes."]}}